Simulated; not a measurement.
{"material": "amorphous SiO₂/largely crystalline HfO₂ with an oxide layer of 75% C and 25% Lu", "family": "dipole layers between amorphous silica and largely crystalline hafnia", "design": {"dopant": "Lu", "codopant": "C", "share": 75}, "added_cations_1e14_per_cm2": {"C": 5.44, "Lu": 1.81}, "method": "Learned potentials made this structure. NEP89 quenched the two films, and PET-MAD relaxed them, and then, with every mass set to 25 u, melted the middle of the stack at 5000 K, held it at 3200 K for 4.5 ps, cooled it to 1400 K in 9 ps and then to 100 K, and relaxed it. r²SCAN at 500 eV (PAW, Γ point, dipole correction) then relaxed it for up to 12 steps, towards 0.12 eV/Å. Atoms tagged 0 stayed where the potentials put them, and those tagged 2 moved as one body. The undoped stacks' and crystalline oxides' values were calculated beforehand in the DFT code, with the same PAW files. A threshold shift is the vacuum step of a blank, which is the same stack with a layer of HfO₂, less this stack's. In trials with C alone, no chain of bonds joined the silica to the hafnia in 12 of 16 cells. The shift of such a cell is that of two separate faces with the oxide between them, and not of a bonded gate stack. About half of the carbon was free CO₂.", "check_against_measurements": "This method missed its check: for six elements, differences between mean shifts were 0.32 V off, where 0.25 was allowed and predicting no change gives 0.44. That supports a large change's direction, and not its size. The other quantities are unchecked. No measured shift was compared for C. No measured shift was compared for Lu.", "limits": "There is no silicon channel, gate metal or fixed charge, and the layer was put at the interface by hand. The potentials have no explicit long-range electrostatics. PET-MAD's energies favour large dipoles more than r²SCAN's do, so it probably exaggerates differences between layers. The slab's free faces can set its gap. The melt's height is fixed by an assumed volume for each oxide, which the added thickness mostly repeats.", "note": "This is one small glass. Its step scatters from glass to glass by 0.6 to 1.2 V, depending on the layer, so only the mean of many is a prediction. A state's shares are as the DFT code divides it among the atoms, and another division would give other shares.", "zero_of_the_shifts": "The blank only adds HfO₂ to HfO₂, which should shift nothing, yet its vacuum step lies 0.26 ± 0.05 V from that of the stack with no layer, for an unknown cause. So the zero of these shifts is unsure by about that much, and those from the blank were mostly more negative than the measured ones.", "threshold_shift_of_all_cells_V": {"mean": -0.466, "standard_error": 0.112, "cells": 119, "mean_from_the_stack_with_no_layer": -0.196}, "r2SCAN": {"vacuum_step_hafnia_less_silica_eV": 0.781, "slab_gap_eV": 3.577, "highest_filled_state_shares": {"O": 0.94, "Si": 0.0, "Hf": 0.06, "C": 0.0, "Lu": 0.0}, "lowest_empty_state_shares": {"O": 0.67, "Si": 0.22, "Hf": 0.02, "C": 0.02, "Lu": 0.07}, "threshold_shift_V": -1.235, "largest_force_left_eV_per_angstrom": 0.375, "dopants": {"C": {"effective_coordination_number": 2.63, "oxygen_bond_angstrom": 1.24, "share_of_its_oxygens_on_Si": 0.06, "share_of_its_oxygens_on_Hf": 0.69}, "Lu": {"effective_coordination_number": 4.82, "oxygen_bond_angstrom": 2.181, "share_of_its_oxygens_on_Si": 0.7, "share_of_its_oxygens_on_Hf": 0.5}}, "Si_O_Si_bridges": 41, "oxygens_on_one_Si": 14, "O_O_bonds": 0}, "structure_from_the_learned_potentials": {"cell_angstrom": [10.5, 10.5, 30.0], "elements": "O O Si Si Si O O O Si O O Si O O Si O Si O Si Si O O O O O Si O Si O O O O Si O Si Si O O Si O O O O Si O O O O O O Si O O Si O O O O O O Si O Si O Si Si O O O Si Si O O O O O O O Hf O O Hf O Hf O Hf Hf O Hf O Hf Hf O O Hf O O O Hf O O O O O O Hf O O Hf O O Hf O O Hf O Hf O Hf O Hf Hf Hf O Hf O Hf O O O Hf O O O O O O O O O Hf O O Hf O C O O O O Lu O O C O O O Lu C O O O O C O C C", "tags": "11100011100110011011101000011110000000100010011110101111001111101011100022111121112122111221121122212221122111211111211112212211121212112211111211111111111111111111111", "positions_angstrom": [[5.903, 0.408, 11.015], [1.168, 0.128, 10.337], [0.608, 6.138, 11.033], [5.177, 0.056, 6.806], [10.236, 8.836, 7.192], [8.065, 0.122, 8.505], [2.713, 3.299, 12.641], [4.097, 0.713, 13.148], [5.754, 8.742, 14.809], [1.141, 4.42, 7.585], [4.697, 5.555, 5.625], [1.508, 3.157, 11.637], [9.185, 0.526, 10.787], [2.021, 5.082, 5.221], [1.091, 3.98, 6.019], [1.272, 7.255, 12.01], [5.621, 0.329, 12.631], [6.965, 6.523, 6.769], [8.924, 9.853, 9.624], [4.792, 4.095, 9.299], [1.208, 6.266, 9.516], [5.476, 10.496, 8.369], [7.891, 6.687, 9.122], [4.266, 1.364, 6.407], [8.49, 2.088, 6.776], [3.159, 6.142, 5.751], [2.283, 10.496, 5.435], [5.061, 0.856, 9.683], [5.843, 4.767, 13.302], [1.98, 2.551, 10.199], [5.446, 4.618, 10.692], [9.384, 10.019, 6.396], [2.674, 8.983, 5.949], [4.204, 9.258, 6.526], [2.622, 1.268, 6.419], [8.585, 3.684, 6.432], [8.774, 4.814, 7.613], [2.877, 6.382, 7.338], [2.226, 1.078, 9.588], [6.706, 0.15, 6.2], [2.934, 7.616, 5.067], [1.292, 8.655, 6.781], [0.688, 8.846, 16.971], [8.154, 0.487, 6.927], [1.854, 2.555, 5.841], [8.187, 8.747, 10.539], [3.261, 4.639, 9.196], [6.428, 1.627, 13.213], [7.864, 4.085, 11.804], [9.471, 7.399, 6.999], [4.838, 3.752, 17.202], [7.084, 4.106, 5.842], [6.979, 6.575, 11.599], [0.152, 0.463, 11.509], [4.93, 2.454, 9.358], [4.467, 9.487, 15.446], [10.009, 3.853, 5.586], [5.543, 4.683, 7.989], [2.163, 8.928, 13.803], [9.551, 6.516, 11.086], [8.146, 7.13, 10.635], [3.592, 4.513, 17.894], [0.819, 8.363, 13.127], [2.164, 1.002, 7.979], [6.546, 5.009, 11.834], [2.068, 5.464, 8.402], [0.317, 1.989, 12.129], [3.58, 0.395, 10.089], [3.021, 2.034, 15.189], [8.352, 6.4, 7.631], [6.032, 5.204, 6.515], [10.206, 9.215, 8.772], [9.455, 3.382, 23.288], [1.95, 10.243, 22.669], [9.764, 1.589, 21.264], [6.224, 4.687, 17.315], [7.942, 0.362, 19.556], [10.367, 2.591, 18.96], [3.392, 8.643, 23.118], [1.264, 4.611, 19.376], [7.831, 3.573, 14.798], [9.807, 7.233, 16.035], [10.034, 8.727, 24.933], [6.026, 3.836, 22.109], [1.98, 1.648, 24.594], [3.161, 1.607, 22.931], [8.866, 1.537, 18.261], [5.1, 5.777, 22.159], [6.482, 5.354, 15.292], [4.209, 3.425, 23.084], [8.767, 1.464, 23.084], [9.581, 9.911, 20.69], [6.148, 10.295, 17.443], [6.891, 4.799, 23.829], [6.022, 10.485, 22.091], [0.747, 4.584, 11.497], [9.846, 7.077, 23.047], [7.293, 7.79, 24.859], [6.017, 6.663, 23.908], [7.08, 9.293, 15.672], [9.96, 10.218, 22.793], [1.585, 3.599, 22.795], [2.061, 8.695, 24.748], [6.914, 2.038, 22.51], [5.677, 7.155, 14.907], [0.707, 6.969, 24.508], [1.804, 6.858, 22.809], [5.636, 9.596, 20.238], [5.431, 7.61, 20.82], [2.824, 5.279, 21.068], [1.973, 5.074, 24.817], [7.23, 4.818, 19.263], [9.139, 8.508, 17.619], [5.999, 9.391, 13.303], [3.368, 3.872, 19.776], [2.041, 7.099, 18.776], [8.8, 5.286, 23.049], [5.316, 4.026, 20.168], [0.461, 3.218, 20.897], [9.546, 2.237, 14.614], [1.115, 6.567, 20.874], [3.104, 5.219, 23.109], [0.592, 3.431, 24.489], [0.174, 8.252, 20.508], [8.463, 8.586, 23.454], [9.976, 1.466, 24.776], [5.936, 1.054, 19.2], [10.334, 5.13, 21.44], [7.295, 2.625, 18.834], [7.46, 10.38, 23.452], [2.981, 10.425, 14.684], [9.996, 5.257, 24.829], [5.026, 1.448, 20.951], [5.477, 8.434, 22.671], [7.497, 6.901, 22.48], [7.993, 9.168, 21.431], [4.022, 6.81, 24.169], [4.388, 0.067, 23.356], [8.186, 6.216, 15.641], [1.405, 2.955, 16.466], [0.152, 4.32, 17.727], [7.754, 4.469, 21.228], [6.359, 6.561, 19.461], [0.768, 10.316, 24.382], [4.81, 2.286, 17.944], [8.754, 2.888, 9.406], [10.272, 10.246, 18.503], [9.08, 3.089, 16.62], [3.44, 7.948, 21.166], [2.349, 2.386, 20.764], [4.443, 2.982, 13.694], [0.114, 9.742, 12.538], [10.305, 7.77, 14.207], [1.887, 1.974, 15.884], [7.602, 2.795, 9.43], [0.511, 5.827, 16.508], [8.098, 0.493, 16.601], [8.356, 2.417, 12.803], [2.9, 7.791, 18.406], [3.766, 8.444, 18.031], [4.862, 3.866, 15.561], [9.91, 2.943, 9.387], [1.411, 0.771, 15.875], [7.088, 10.216, 16.624], [9.043, 5.122, 18.513], [10.224, 9.206, 17.702], [8.834, 2.962, 15.362]]}, "structure_after_r2SCAN": {"cell_angstrom": [10.5, 10.5, 30.0], "elements": "O O Si Si Si O O O Si O O Si O O Si O Si O Si Si O O O O O Si O Si O O O O Si O Si Si O O Si O O O O Si O O O O O O Si O O Si O O O O O O Si O Si O Si Si O O O Si Si O O O O O O O Hf O O Hf O Hf O Hf Hf O Hf O Hf Hf O O Hf O O O Hf O O O O O O Hf O O Hf O O Hf O O Hf O Hf O Hf O Hf Hf Hf O Hf O Hf O O O Hf O O O O O O O O O Hf O O Hf O C O O O O Lu O O C O O O Lu C O O O O C O C C", "tags": "11100011100110011011101000011110000000100010011110101111001111101011100022111121112122111221121122212221122111211111211112212211121212112211111211111111111111111111111", "positions_angstrom": [[6.062, 0.492, 10.917], [1.262, 0.086, 10.33], [0.692, 6.177, 11.082], [5.177, 0.056, 6.806], [10.236, 8.836, 7.192], [8.065, 0.122, 8.505], [2.939, 3.265, 12.481], [4.42, 0.768, 13.095], [6.197, 8.877, 14.7], [1.141, 4.42, 7.585], [4.697, 5.555, 5.625], [1.64, 3.178, 11.596], [9.3, 0.569, 10.737], [2.021, 5.082, 5.221], [1.091, 3.98, 6.019], [1.34, 7.3, 12.056], [5.93, 0.42, 12.546], [6.965, 6.523, 6.769], [8.955, 9.892, 9.625], [4.796, 4.11, 9.295], [1.247, 6.275, 9.535], [5.476, 10.496, 8.369], [7.955, 6.723, 9.122], [4.266, 1.364, 6.407], [8.49, 2.088, 6.776], [3.159, 6.142, 5.751], [2.283, 10.496, 5.435], [5.117, 0.9, 9.665], [6.047, 4.82, 13.221], [1.973, 2.573, 10.112], [5.494, 4.632, 10.663], [9.384, 10.019, 6.396], [2.674, 8.983, 5.949], [4.204, 9.258, 6.526], [2.622, 1.268, 6.419], [8.585, 3.684, 6.432], [8.774, 4.814, 7.613], [2.877, 6.382, 7.338], [2.278, 1.081, 9.586], [6.706, 0.15, 6.2], [2.934, 7.616, 5.067], [1.292, 8.655, 6.781], [1.079, 8.836, 16.943], [8.154, 0.487, 6.927], [1.854, 2.555, 5.841], [8.247, 8.791, 10.558], [3.27, 4.652, 9.193], [6.748, 1.723, 13.082], [7.983, 4.156, 11.629], [9.471, 7.399, 6.999], [5.332, 3.935, 17.068], [7.084, 4.106, 5.842], [7.037, 6.628, 11.545], [0.249, 0.458, 11.495], [4.936, 2.481, 9.308], [4.848, 9.519, 15.327], [10.009, 3.853, 5.586], [5.543, 4.683, 7.989], [2.347, 9.113, 13.673], [9.627, 6.545, 11.094], [8.237, 7.178, 10.629], [4.124, 4.782, 17.708], [0.955, 8.446, 13.184], [2.164, 1.002, 7.979], [6.651, 5.054, 11.734], [2.068, 5.464, 8.402], [0.467, 1.99, 12.079], [3.648, 0.456, 10.12], [3.319, 2.089, 15.004], [8.352, 6.4, 7.631], [6.032, 5.204, 6.515], [10.206, 9.215, 8.772], [10.24, 3.654, 23.094], [2.734, 10.515, 22.475], [10.552, 1.834, 21.097], [6.7, 4.9, 17.125], [8.536, 0.78, 19.492], [10.773, 2.971, 18.854], [4.177, 8.915, 22.924], [1.906, 4.881, 19.206], [8.18, 3.599, 14.741], [10.154, 7.138, 16.177], [10.819, 8.999, 24.739], [6.798, 4.113, 21.891], [2.765, 1.92, 24.4], [3.946, 1.879, 22.737], [9.417, 1.79, 18.06], [5.88, 6.058, 21.941], [6.896, 5.45, 15.138], [4.994, 3.697, 22.89], [9.552, 1.736, 22.89], [10.322, 10.187, 20.511], [6.693, 10.646, 17.244], [7.676, 5.071, 23.635], [6.809, 10.77, 21.91], [0.88, 4.621, 11.553], [10.631, 7.349, 22.853], [8.078, 8.062, 24.665], [6.802, 6.935, 23.714], [7.512, 9.547, 15.485], [10.745, 10.49, 22.599], [2.37, 3.871, 22.601], [2.846, 8.967, 24.554], [7.71, 2.316, 22.268], [6.18, 7.294, 14.799], [1.491, 7.241, 24.314], [2.588, 7.131, 22.615], [6.346, 9.889, 20.061], [6.198, 7.871, 20.637], [3.554, 5.553, 20.875], [2.757, 5.346, 24.623], [7.902, 5.086, 18.999], [9.484, 8.693, 17.57], [6.372, 9.491, 13.171], [4.067, 4.125, 19.595], [2.764, 7.422, 18.641], [9.585, 5.559, 22.855], [6.034, 4.292, 19.96], [1.158, 3.5, 20.746], [10.184, 2.805, 14.362], [1.864, 6.848, 20.71], [3.888, 5.492, 22.915], [1.377, 3.703, 24.295], [0.953, 8.561, 20.332], [9.247, 8.858, 23.26], [10.761, 1.738, 24.582], [6.525, 1.328, 19.073], [11.069, 5.424, 21.272], [7.833, 2.897, 18.492], [8.244, 10.652, 23.258], [3.326, 10.446, 14.637], [10.781, 5.529, 24.635], [5.689, 1.746, 20.857], [6.262, 8.707, 22.477], [8.274, 7.17, 22.274], [8.746, 9.416, 21.216], [4.807, 7.082, 23.975], [5.173, 0.339, 23.162], [8.639, 6.18, 15.371], [1.96, 2.994, 16.532], [0.833, 4.546, 17.565], [8.497, 4.741, 20.917], [7.053, 6.815, 19.203], [1.553, 10.588, 24.188], [5.248, 2.548, 17.932], [8.685, 3.019, 9.487], [10.723, 10.439, 18.294], [9.656, 3.377, 16.447], [4.225, 8.222, 20.97], [3.012, 2.659, 20.527], [4.707, 3.043, 13.584], [0.163, 9.763, 12.539], [10.55, 7.913, 14.36], [2.371, 2.006, 15.915], [7.573, 2.792, 9.277], [1.135, 5.918, 16.212], [8.656, 0.717, 16.347], [8.659, 2.617, 12.759], [3.396, 8.364, 18.361], [4.045, 9.252, 18.032], [5.31, 3.854, 15.449], [9.816, 3.19, 9.665], [1.968, 0.787, 16.055], [7.608, 10.496, 16.404], [9.676, 5.629, 18.013], [10.612, 9.317, 17.594], [9.37, 3.277, 15.208]]}, "run_times": ["melt and quench of 2 cells with the learned potential PET-MAD, 64 runs (167 atoms): 2,391 to 5,762 s each on 4 vCPUs (AMD EPYC, Intel Xeon).", "r²SCAN relaxation, 122 runs (167 atoms): 195 to 1,183 s each on 16 vCPUs (AMD EPYC, Intel Xeon).", "HSE06 single point, 4 runs (167 atoms): 502 to 599 s each on 16 vCPUs (AMD EPYC).", "r²SCAN relaxation (167 atoms): 534 s on 16 vCPUs (AMD EPYC)."]}